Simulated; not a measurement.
{"formula": "CsRb2UO4", "space_group": "C2/m", "property": "orbital make-up of the electronic states", "method": {"name": "r²SCAN+U (U = 1 eV on uranium), with Löwdin's projections of the states", "program": "dft", "known_error": "We haven't tested it with a U on an f shell, and without a U another choice of orbitals often changes a share by 10 to 60% of itself, and typically moves a centre by 0.1 eV, or by 0.3 for an early metal's d and 0.7 for a metal's p."}, "notes": ["The DFT code projects the states on free atoms' orbitals, made orthogonal by Löwdin's method, and our own script averages over energy, so counts and shares are approximate.", "A shell's centre is the mean energy of the middle 80% of its filled states, over all its element's atoms, and its marks are the means around their 10% and 90% points. Its count includes its share of the bonds, so a formally empty shell has one too.", "What a shell has below the lowest energy that is counted, as in the 2s bands of N, O and F, is left out, so its count can be short.", "Energies are from the valence-band top, and states are counted down to −12 eV, or −17 for Cs 5p and Rb 4p. A shell may have gaps between its marks, so its centre is a mean and needn't be a level. Weight in a distant band can pull a mark far out, and the centre too.", "The U lowers the filled states of the shell that it acts on and raises the empty ones, so these figures depend on its size.", "In reality the 5f states of U are much changed by spin–orbit coupling and by correlation, which are left out, so their figures are only a rough guide.", "The shares of the highest filled and the lowest empty state are means over any states that are degenerate with them. Those within 0.3 eV can differ, since a flatter band nearby can outweigh that state.", "The rest of the states lies in shells that aren't named, such as most elements' outer s, or in no orbital, as between the atoms. At the lowest empty state it is so large that the named shells are a poor description. Most metals' empty p shells aren't projected on, so their neighbours' counts and shares take in part of that weight.", "The empty d shell of Cs isn't projected on, so the other atoms' shares take in part of that weight.", "The d shell of U is wide enough to take in part of the neighbours' states, so its weight in the filled states can be too high.", "These states are calculated without spin–orbit coupling, which would split Cs 5p and Rb 4p.", "The remaining notes are on the crystal's structure and ground state.", "The ground state's moments on uranium are the spins alone, without the orbital moments that spin–orbit coupling brings. The real moments on uranium, and their order, may be quite different, or they may vanish.", "In our tests on UO₂, CeO₂ and CeF₃, the gap in r²SCAN+U was about 1 to 3 eV too narrow (against the measured gaps in Chen and Kaltsoyannis, J. Phys. Chem. C 126, 11426, 2022; Lukens et al., Chemical Science, 2023; and Itoh et al., Journal of Luminescence, 2009).", "With spin–orbit coupling a gap in r²SCAN+U is usually too narrow, so it needn't be nearer the real one than the gap without.", "r²SCAN+U can choose the wrong magnetic order, or give one to a crystal that really has none."], "caution": "The crystal's structure or ground state is in some doubt; see the notes after the results.", "structure": {"cell": {"a": 12.917, "b": 3.637, "c": 7.285, "beta": 101.41}, "sites": [["Cs", "2a", 0, 0, 0], ["Rb", "4i", 0.2541, 0, 0.7323], ["U", "2d", 0, 0.5, 0.5], ["O", "4i", 0.0905, 0, 0.4168], ["O", "4i", 0.4027, 0, 0.2467]], "relaxed_in": "r²SCAN+U (U = 1 eV on uranium)", "starting_structure": "a calculated one from the Alexandria database"}, "values": {"filled_shells": {"Cs 5p": {"electrons_per_atom": 5.9, "centre_eV": -8.81, "lower_mark_eV": -9.5, "upper_mark_eV": -7.8}, "Rb 4p": {"electrons_per_atom": 5.9, "centre_eV": -11.59, "lower_mark_eV": -12.0, "upper_mark_eV": -11.3}, "U 6d": {"electrons_per_atom": 1.7, "centre_eV": -3.51, "lower_mark_eV": -5.1, "upper_mark_eV": -2.5}, "U 5f": {"electrons_per_atom": 2.6, "centre_eV": -1.46, "lower_mark_eV": -2.9, "upper_mark_eV": 0.0}, "O 2p": {"electrons_per_atom": 4.9, "centre_eV": -2.67, "lower_mark_eV": -3.9, "upper_mark_eV": -1.7}}, "shares_within_0.3_eV_of_the_valence_band_top_percent": {"U 5f": 97, "O 2p": 2, "the rest": 1}, "shares_within_0.3_eV_of_the_conduction_band_bottom_percent": {"U 5f": 75, "O 2p": 4, "U 6d": 2, "the rest": 19}, "shares_of_the_highest_filled_state_percent": {"U 5f": 97, "O 2p": 2, "the rest": 1}, "shares_of_the_lowest_empty_state_percent": {"O 2p": 6, "the rest": 94}}, "ground_state": {"method": "r²SCAN+U", "program": "dft", "energy_above_hull_meV_per_atom": 0, "magnetic_order": "antiferromagnetic"}, "notes_on_the_results": {"notes": ["The highest energy at which Cs 5p holds most of the states is −7.94 eV, and the next band begins 3.70 eV above that. The highest energy at which Rb 4p holds most of the states is −11.19 eV, and the next band begins 1.30 eV above that.", "The remaining notes are on the crystal's structure and ground state.", "The electrons with a U may settle in several states, and this is the lowest that a search found in this cell."]}, "run_times": {"this_property": ["r²SCAN+U single point with density of states (16 atoms, 4×4×4 k-mesh, 576-point k-mesh for the density of states, spin-polarised): 97 s on 16 vCPUs (Intel Xeon)."]}}